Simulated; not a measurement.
{"formula": "AgCuAsS4", "space_group": "I-4", "property": "Bader charges", "method": {"name": "r²SCAN, with Bader's analysis of the density", "program": "our DFT code", "known_error": "In our tests on over 100 crystals, our DFT code's and VASP's mean charges of an element differed by 0.01 e in the median, and by about 0.3 e at most, in perchlorates, where our DFT code's match a calculation with all the electrons."}, "notes": ["A Bader charge is not an oxidation state: in a salt it's usually smaller, and in an alloy it also counts how the atoms share the space.", "Our own script averages the atoms' charges, and gives any maximum of the density on a bond between two like atoms of a non-metal or metalloid to those atoms.", "Electrons between the atoms, as in an electride, count as an atom's unless the density has a maximum there."], "caution": "The crystal's structure or ground state is in some doubt; see the notes after the results.", "structure": {"cell": {"a": 5.933, "c": 8.975}, "sites": [["Ag", "2a", 0, 0, 0], ["Cu", "2b", 0, 0, 0.5], ["As", "2c", 0, 0.5, 0.25], ["S", "8g", 0.2063, 0.2581, 0.3744]], "relaxed_in": "r²SCAN", "starting_structure": "a calculated one from the Alexandria database"}, "values": {"mean_charges_e": {"Ag": 0.51, "Cu": 0.66, "As": 1.14, "S": -0.58}, "mean_basin_volumes_Å3": {"Ag": 20.8, "Cu": 13.4, "As": 14.4, "S": 27.3}}, "ground_state": {"method": "r²SCAN", "program": "our DFT code", "energy_above_hull_meV_per_atom": 91, "magnetic_order": "ferromagnetic"}, "notes_on_the_results": {"notes": ["The remaining notes are on the crystal's structure and ground state.", "DFT often gives a metal weak moments that the real one lacks, so this one's may not be real."]}, "run_times": {"this_property": ["Our DFT code, r²SCAN single point with Bader charges (7 atoms, 1,024 k-points, spin-polarised): 48 s on 16 vCPUs (AMD EPYC)."]}}